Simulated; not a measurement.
{"formula": "La4Co3MnO12", "space_group": "P-1", "property": "a calculation that gave no result", "of": {"calculation": "a fit to the energies of spin orders", "settings": {"transition": "Curie"}}, "method": {"name": "a fit to the energies of spin orders, for the crystal as relaxed in r²SCAN+U (U = 2.3 eV on Co and 1.7 eV on Mn)", "program": "The DFT code for the ground state"}, "notes": ["The remaining notes are on the crystal's structure and ground state.", "In our tests on oxides, the gap in r²SCAN with a U missed measured ones by 0.5 eV on average, and was about as often too wide as too narrow.", "r²SCAN+U can choose the wrong magnetic order, or give one to a crystal that really has none."], "structure": {"cell": {"a": 5.512, "b": 5.493, "c": 7.739, "alpha": 89.95, "beta": 89.69, "gamma": 89.82}, "sites": [["La", "2i", 0.0053, 0.5258, 0.7526], ["La", "2i", 0.4949, 0.0248, 0.7513], ["Co", "1a", 0, 0, 0], ["Co", "1b", 0, 0, 0.5], ["Co", "1e", 0.5, 0.5, 0], ["Mn", "1h", 0.5, 0.5, 0.5], ["O", "2i", 0.0665, 0.006, 0.243], ["O", "2i", 0.2211, 0.2664, 0.9644], ["O", "2i", 0.2322, 0.2861, 0.5357], ["O", "2i", 0.2644, 0.7778, 0.9646], ["O", "2i", 0.2884, 0.7705, 0.5374], ["O", "2i", 0.4322, 0.5093, 0.2581]], "relaxed_in": "r²SCAN+U (U = 2.3 eV on Co and 1.7 eV on Mn)", "starting_structure": "a guess, made by putting other elements into another crystal's structure, and relaxing or resizing it with learned potentials"}, "ground_state": {"method": "r²SCAN+U", "program": "dft", "energy_above_hull_meV_per_atom": 3, "magnetic_order": "ferromagnetic"}, "notes_on_the_results": {"notes": ["The calculation in r²SCAN+U (U = 2.3 eV on Co and 1.7 eV on Mn) gave no ordering temperature. The couplings were to be fitted to the energies of collinear orders. 12 runs were made, in cells of up to 40 atoms, of which 8 are left out, for moments that changed their sizes or directions. The k-meshes have 48 to 90 points. That leaves too few to fix the couplings, so there are no values. Spins that turn over or change size with their order don't follow a Heisenberg model."]}, "run_times": {"this_calculation": ["r²SCAN+U single point, 12 runs (spin-polarised): from 18 s (20 atoms, 90 k-points) to 2.1 min (40 atoms, 48 k-points) on 16 vCPUs (AMD EPYC), summing to 13 min."]}}